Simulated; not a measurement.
{"formula": "MnV2O4", "space_group": "Fd-3m", "property": "the elastic constants, and the bulk, shear and Young's moduli", "method": {"name": "small strains, starting from the crystal as relaxed in LAK", "program": "VASP 6.6.1", "run_in": "LAK", "as_run": ["VASP strained the relaxed crystal, in LAK."], "in_general": "The cell is strained slightly along each independent direction, its atoms are relaxed, and the elastic constants are read from the stresses, in the ground state's own method and magnetic order. The moduli are Hill's means for a dense polycrystal at 0 K. They say how a perfect crystal gives at first, and nothing of when it yields or breaks. Our DFT code, VASP or ABINIT gives the forces and stresses, and our own scripts fit the constants to them. Outside our DFT code they also relax the atoms, and they correct VASP's stress for its cutoff."}, "notes": ["VASP strained the relaxed crystal, in LAK."], "caution": "Some of these results are doubtful; see the notes after them.", "structure": {"origin_choice": 2, "cell": {"a": 8.577}, "sites": [["Mn", "8a", 0.125, 0.125, 0.125], ["V", "16d", 0.5, 0.5, 0.5], ["O", "32e", 0.2624, 0.2624, 0.2624]], "relaxed_in": "LAK", "starting_structure": "a measured one from the Crystallography Open Database"}, "values": {"bulk_modulus_in_GPa": null, "shear_modulus_in_GPa": null, "Young's_modulus_in_GPa": null}, "notes_on_the_results": {"notes": ["Stiffness: a strain of about 1% moves atoms by up to 0.05 Å, which gains up to 4 meV per atom, so the crystal is unstable or nearly so, and there are no reliable elastic constants.", "A linear fit to the stresses all the same gives, in GPa, C₁₁ = 163, C₁₂ = 198, C₄₄ = 70.0 (atoms relaxed under strains of about 1%, averaged over magnetic domains). By those the crystal would be mechanically unstable. These numbers may be far off, and don't count as results."]}, "run_times": {"this_calculation": ["The learned potential PET-OMat, finite-difference Hessian to precondition DFT's relaxation, 5 runs (14 atoms): 9 to 12 s each on 4 vCPUs (AMD EPYC), summing to 52 s.", "VASP, LAK relaxation in a fixed cell for the elastic constants, 4 runs (14 atoms, 7×7×7 k-mesh, spin-polarised): from 65 min (5 steps) to 3.3 h (10 steps) on 32 vCPUs (AMD EPYC), summing to 8.7 h.", "VASP, LAK relaxation in a fixed cell for the elastic constants (14 atoms, 7×7×7 k-mesh, spin-polarised, 2 steps): 12 min on 16 vCPUs (Intel Xeon).", "VASP, LAK single point for the elastic constants (14 atoms, 7×7×7 k-mesh, spin-polarised): 9.1 min on 16 vCPUs (AMD EPYC).", "Together these used 283 vCPU-hours."]}}